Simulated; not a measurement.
{"formula": "La4IrAsSe2", "space_group": "P2/m", "property": "optical response and colour of a metal", "method": {"name": "r²SCAN+rVV10", "program": "dft", "known_error": "In our tests on 21 metals, its reflectance near 633 nm missed the measured one by 4 percentage points in the median, but by 19 to 28 in copper, TiN and AuAl₂, and in an earlier test by 38 in VN."}, "notes": ["The spectrum is that of independent particles, without local fields or spin–orbit coupling. The free electrons' damping isn't calculated, but taken as 0.1 eV. The transitions between bands are smeared by 0.1 eV, and their lifetimes, which would smooth peaks and dips, are left out.", "A reflectance is a flat surface's at normal incidence, and the colour is that of its mirror reflection in daylight. They and ε are means over polarisations. The film is free-standing and has that mean ε, and the sunlight is AM1.5G. The sphere is far smaller than the wavelength, and a value for a range is a mean over photon energy.", "r²SCAN+rVV10 misplaces the f levels of La, so the transitions from or to them are unreliable.", "The lowest plasmon is taken as the first energy at which ε₁ rises through zero with an ε₂ under 2, or under 5 if that zero is sharp. The strongest peak of energy loss can lie far higher. Over 8 eV ε₁ often grazes zero, so the plasmon can be many eV wide, and another zero could have counted. Its energy hasn't been tested against measurement."], "structure": {"cell": {"a": 7.451, "b": 4.269, "c": 7.52, "beta": 107.82}, "sites": [["La", "2m", 0.2371, 0, 0.7733], ["La", "2n", 0.2413, 0.5, 0.2361], ["Ir", "1a", 0, 0, 0], ["As", "1e", 0.5, 0.5, 0], ["Se", "1f", 0, 0.5, 0.5], ["Se", "1g", 0.5, 0, 0.5]], "relaxed_in": "r²SCAN+rVV10", "starting_structure": "a calculated one from the Alexandria database"}, "values": {"unscreened_plasma_energy_of_free_electrons_eV": 2.18, "least_unscreened_plasma_energy_over_polarisations_eV": 1.83, "polarisation_of_plasmon_and_onset": "in the direction in which the crystal conducts best", "lowest_plasmon_eV": 11.59, "interband_onset_eV": null, "reflectance_percent": {"450 nm": 37, "550 nm": 34, "633 nm": 30, "650 nm": 29}, "permittivity_at_633_nm": {"ε1": 11, "ε2": 3.4}, "interband_ε2": {"0.5 eV": 26, "0.75 eV": 7.4, "1 eV": 3.7, "1.25 eV": 2.7, "1.5 eV": 3.0, "2 eV": 3.9, "3 eV": 10, "5 eV": 9.2}, "colour_CIELAB": {"L*": 65, "a*": -2, "b*": -4, "C*": 5}, "sunlight_absorbed_by_an_opaque_piece_percent": 67, "daylight_through_a_10_nm_film_percent": 48, "width_of_hyperbolic_range_eV": 0.13, "absorption_of_a_small_sphere_in_water_um2_per_um3": {"400 to 700 nm": 8.0, "700 to 1350 nm": 7.4}, "mean_interband_ε2_from_800_to_2500_nm": 6.5}, "ground_state": {"method": "r²SCAN+rVV10", "program": "dft", "energy_above_hull_meV_per_atom": 45, "magnetic_order": "none"}, "notes_on_the_results": {"notes": ["The free electrons' plasma energy is 2.18 eV (2.4 along b, 2.3 at 49° from a and 1.8 at 31° from c). The plasmon is given for light polarised in the direction in which the crystal conducts best. That polarisation's ε₁ first rises through zero at 1.09 eV, but with an ε₂ of 6.3 that is too damped to count as a plasmon. The lowest zero that is sharp, or has little loss, is the plasmon at 11.59 eV.", "Up to 8 eV, the mean ε₂ of the transitions between bands has a local peak of 11 at 4.1 eV. For light polarised in the direction in which the crystal conducts best, the ε₂ of the transitions between bands is already over 1 at 0.3 eV, the lowest energy that is looked at, so no onset is given. A clear window, in which it stays under 1 just above the plasmon, is looked for only where the plasmon lies under 5 eV.", "At 633 nm, depending on the polarisation, the reflectance runs from 26 to 32%, a contrast of 6 points.", "Between 0.5 and 5 eV, a small sphere of it in water absorbs with its most prominent peak at 0.98 eV, where its cross-section for each volume is 19 μm² per μm³ and ε is −3.0 + 2.6i for the polarisation that absorbs most. By 5 eV that cross-section has risen further, to 43. The sphere's plasmon needs ε₁ near −3.5 and a small ε₂.", "From 0.86 eV to 0.99 eV the crystal is hyperbolic: ε₁ is negative for one polarisation and positive for another, and in both larger in size than ε₂. The loss matters least at 0.94 eV, where ε is −4.5 + 3.0i at 54° from a and 5.8 + 3.9i at 36° from c. Its lower end is set by the positive ε₁, and just beyond it ε is 4.4 + 4.5i at 36° from c. Its upper end is set by the negative ε₁, and just beyond it ε is −2.3 + 2.5i at 53° from a."]}, "run_times": {"this_property": ["r²SCAN+rVV10 single point with independent-particle optics (8 atoms, 250 k-points, 171 bands, k·p interpolation between the k-points): 56 s on 16 vCPUs (AMD EPYC)."]}}